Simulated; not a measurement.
{"formula": "HfZrBiSb", "space_group": "P-3m1", "property": "optical response and colour of a metal", "method": {"name": "r²SCAN+rVV10", "program": "dft", "known_error": "In our tests on 21 metals, its reflectance near 633 nm missed the measured one by 4 percentage points in the median, but by 19 to 28 in copper, TiN and AuAl₂, and in an earlier test by 38 in VN."}, "notes": ["The spectrum is that of independent particles, without local fields or spin–orbit coupling. The free electrons' damping isn't calculated, but taken as 0.1 eV. The transitions between bands are smeared by 0.1 eV, and their lifetimes, which would smooth peaks and dips, are left out.", "A reflectance is a flat surface's at normal incidence, and the colour is that of its mirror reflection in daylight. They and ε are means over polarisations. The film is free-standing and has that mean ε, and the sunlight is AM1.5G. The sphere is far smaller than the wavelength, and a value for a range is a mean over photon energy.", "The lowest plasmon is taken as the first energy at which ε₁ rises through zero with an ε₂ under 2, or under 5 if that zero is sharp. The strongest peak of energy loss can lie far higher. Over 8 eV ε₁ often grazes zero, so the plasmon can be many eV wide, and another zero could have counted. Its energy hasn't been tested against measurement."], "values": {"unscreened_plasma_energy_of_free_electrons_eV": 2.34, "least_unscreened_plasma_energy_over_polarisations_eV": 1.87, "polarisation_of_plasmon_and_onset": "across c", "lowest_plasmon_eV": 17.08, "interband_onset_eV": null, "reflectance_percent": {"450 nm": 47, "550 nm": 45, "633 nm": 48, "650 nm": 49}, "permittivity_at_633_nm": {"ε1": 2.6, "ε2": 16}, "interband_ε2": {"0.5 eV": 47, "0.75 eV": 39, "1 eV": 33, "1.25 eV": 25, "1.5 eV": 24, "2 eV": 15, "3 eV": 16, "5 eV": 10}, "colour_CIELAB": {"L*": 73, "a*": 3, "b*": -1, "C*": 3}, "sunlight_absorbed_by_an_opaque_piece_percent": 48, "daylight_through_a_10_nm_film_percent": 30, "width_of_hyperbolic_range_eV": 0.0, "absorption_of_a_small_sphere_in_water_um2_per_um3": {"400 to 700 nm": 13, "700 to 1350 nm": 5.5}, "mean_interband_ε2_from_800_to_2500_nm": 33}, "structure": {"cell": {"a": 4.138, "c": 13.555}, "sites": [["Hf", "2d", "1/3", "2/3", 0.1133], ["Zr", "2d", "1/3", "2/3", 0.3854], ["Bi", "2d", "1/3", "2/3", 0.7528], ["Sb", "1a", 0, 0, 0], ["Sb", "1b", 0, 0, 0.5]], "relaxed_in": "r²SCAN+rVV10", "starting_structure": "a calculated one from the Open Quantum Materials Database"}, "ground_state": {"method": "r²SCAN+rVV10", "program": "dft", "energy_above_hull_meV_per_atom": 72, "magnetic_order": "none"}, "notes_on_the_results": {"notes": ["The free electrons' plasma energy is 2.34 eV (2.5 across c and 1.9 along c). The plasmon is given for light polarised across c, where the crystal conducts best. That polarisation's ε₁ first rises through zero at 0.47 eV, but with an ε₂ of 55 that is too damped to count as a plasmon. The lowest zero that is sharp, or has little loss, is the plasmon at 17.08 eV.", "For light polarised across c, the ε₂ of the transitions between bands is already over 1 at 0.3 eV, the lowest energy that is looked at, so no onset is given. A clear window, in which it stays under 1 just above the plasmon, is looked for only where the plasmon lies under 5 eV.", "At 633 nm, by axis, ε is 6.0 + 14i across c and −4.3 + 20i along c. Depending on the polarisation, it reflects 43% across c and 58% along c, a contrast of 15 points.", "The absorption of a small sphere of it in water has no strong, clear peak between 0.5 and 5 eV, but rises to 50 μm² per μm³ by 5 eV. The sphere's plasmon needs ε₁ near −3.5 and a small ε₂.", "From 1.55 eV to 2.35 eV, ε₁ is negative for one polarisation and positive for another, and that is the widest of several such stretches. But to count as hyperbolic it has to be larger in size than ε₂ in both, and no such range is 0.05 eV wide. Within that stretch it comes nearest at 1.92 eV, where ε is 5.7 + 14i across c and −4.7 + 21i along c."]}, "run_times": {"this_property": ["r²SCAN+rVV10 single point with independent-particle optics (8 atoms, 432 k-points, 146 bands, k·p interpolation between the k-points): 2.2 min on 4 vCPUs (Intel Xeon)."]}}